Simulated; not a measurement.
{"formula": "UOTe", "space_group": "P4/nmm", "property": "electric field gradients and quadrupole couplings", "method": {"name": "r²SCAN", "program": "dft", "known_error": "In our tests on 74 crystals, none a known magnet or with a U, 83 quadrupole couplings lay typically 10% from the measured ones, but small ones can be far off, and in four salts with nearly degenerate d orbitals Fe's Mössbauer splittings were mostly 1.6 to 3 times too large."}, "notes": ["The gradients are for atoms at rest. Vzz is the tensor's principal value of largest size. A coupling is the size of eQVzz/h, for the isotope's tabulated quadrupole moment Q (Stone, IAEA, INDC(NDS)-0833, 2021).", "Spin–orbit coupling is left out, which can move the gradients at and beside U and Te. In our tests it moved some heavy elements' by next to nothing, and Bi's in Bi₂Se₃ by over half.", "The gradients are those of the magnetic state, whose order, uneven filling of the orbitals or slight distortion can give a site a gradient or an asymmetry that the structure's symmetry forbids. Where it makes a site's atoms differ, the largest is given. An NQR line leaves out the hyperfine field of that order, which would split it.", "The remaining notes are on the crystal's structure and ground state.", "A partly filled 5f shell has several states in r²SCAN, and a calculation can end in one that is up to 0.1 eV per atom above the lowest, with another gap and another ranking of the magnetic orders. In our tests, r²SCAN's volumes for metals with moments on uranium ran from 4% too small to 7% too large.", "DFT can miss strong correlation in the 5f bands of uranium, so the real states at the Fermi level may be quite different.", "Without a U, r²SCAN can turn an insulating oxide or halide with moments into a metal.", "r²SCAN can give a metal moments that are too large, or that the real one lacks, and can choose the wrong order."], "caution": "Some of these results are doubtful; see the notes after them.", "structure": {"origin_choice": 2, "cell": {"a": 4.035, "c": 7.634}, "sites": [["U", "2c", 0.25, 0.25, 0.1618], ["O", "2a", 0.75, 0.25, 0], ["Te", "2c", 0.25, 0.25, 0.6388]], "relaxed_in": "r²SCAN", "starting_structure": "a measured one from the Crystallography Open Database"}, "values": {"sites": {"U": {"Vzz_1e21_V_per_m2": null}, "O": {"Vzz_1e21_V_per_m2": -0.09, "asymmetry": 0.0, "Vzz_axis": "along c", "isotope": "17O", "quadrupole_coupling_size_MHz": 0.053, "highest_NQR_line_MHz": 0.016}, "Te": {"Vzz_1e21_V_per_m2": -4.39, "asymmetry": 0.0}}}, "ground_state": {"method": "r²SCAN", "program": "dft", "energy_above_hull_meV_per_atom": 0, "magnetic_order": "ferromagnetic"}, "notes_on_the_results": {"notes": ["In 10²¹ V/m², Vzz comes out as +10.7 (asymmetry 0.00) at U. That isn't given as a value, since the f shell may be partly filled, and this calculation can't be relied on for which of its orbitals are filled.", "By Löwdin's projections, O's p orbital along the axis of Vzz holds 1.61 electrons, and the two across it 1.60 each on average. These counts move charge from anions to cations, so they compare only between sites with like neighbours, and to about 0.03 electron. In our tests an imbalance of under 0.2 electron followed the gradient poorly.", "At Te, a coarser mesh of k-points may change the gradient by up to a quarter, or by 0.04 × 10²¹ V/m² where it is small.", "The remaining notes are on the crystal's structure and ground state.", "The ground state's moments on uranium are the spins alone, without the orbital moments that spin–orbit coupling brings. The real moments on uranium, and their order, may be quite different, and in many such metals they vanish.", "Spin–orbit coupling takes the ground state's density of states at the Fermi level from 0.23 to 0.17 per eV per atom."]}, "run_times": {"this_property": ["r²SCAN single point with electric field gradients, 2 runs (6 atoms, spin-polarised): 38 s (1,452 k-points) and 69 s (3,150 k-points) on 16 vCPUs (AMD EPYC).", "r²SCAN single point (6 atoms, 784 k-points, spin-polarised): 72 s on 4 vCPUs (AMD EPYC).", "Together these used 33 vCPU-minutes."]}}